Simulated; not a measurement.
{"formula": "Zr3Ti2Bi3", "space_group": "P6_3/mcm", "property": "plasma frequency and Fermi velocity", "method": {"name": "r²SCAN", "program": "The DFT code and BoltzTraP2 26.3.1", "known_error": "In our tests on 28 metals, its plasma frequencies missed the measured ones by 13% in the median and were mostly too high, most of all in the magnets Fe and FeSn, at 1.7 and 2.6 times the measured."}, "notes": ["BoltzTraP2 interpolated the bands from 144 irreducible k-points. The sums over the Fermi surface are at 300 K, without spin–orbit coupling. The plasma frequency is Drude's, unscreened. All electrons are taken to have one mean free path λ, which isn't calculated. Correlations that make electrons heavier are left out.", "These are the figures of the magnetic order that is given, and can change much with that order."], "caution": "The crystal's structure or ground state is in some doubt; see the notes after the results.", "values": {"plasma_frequency_eV": 2.15, "rms_fermi_velocity_1e5_m_per_s": 2.08, "resistivity_times_mean_free_path_1e-16_ohm_m2": 26.1, "lowest_plasma_frequency_eV": 1.76, "highest_plasma_frequency_eV": 2.77, "resistivity_times_mean_free_path_along_best_axis_1e-16_ohm_m2": 17.6, "resistivity_times_mean_free_path_along_worst_axis_1e-16_ohm_m2": 34.4, "spin_polarisation_of_current_percent": -18}, "structure": {"cell": {"a": 8.469, "c": 5.699}, "sites": [["Zr", "6g", 0.2364, 0, 0.25], ["Ti", "4d", "1/3", "2/3", 0], ["Bi", "6g", 0.6016, 0, 0.25]], "relaxed_in": "r²SCAN", "starting_structure": "a calculated one from the Alexandria database"}, "ground_state": {"method": "r²SCAN", "program": "dft", "energy_above_hull_meV_per_atom": 74, "magnetic_order": "ferromagnetic", "kind_of_order_is_decided_in_this_method": false}, "notes_on_the_results": {"notes": ["The plasma frequency is 1.76 eV in the ab plane and 2.77 along c, with a root mean square of 2.15.", "The resistivity times λ is 34.4 × 10⁻¹⁶ Ω m² in the ab plane and 17.6 along c, with a harmonic mean of 26.1.", "The mean plasma frequency is 1.38 eV for the majority spin and 1.65 eV for the minority spin, which add in squares. In these sums the two spins have 0.66 and 0.25 states per eV and atom, with root-mean-square velocities of 1.56 and 3.05 × 10⁵ m/s. With one relaxation time, the current's spin polarisation is 18%, in favour of the minority spin.", "The remaining notes are on the crystal's structure and ground state.", "The magnetic order is undecided, since the lowest states are too close to rank with confidence. DFT often gives a metal weak moments that the real one lacks, so this one's may not be real."]}, "run_times": {"this_property": ["r²SCAN single point with band energies, 5 runs (16 atoms, 324 k-points, spin-polarised): from 46 s (bands at 35 k-points) to 2.1 min (bands at 320 k-points) on 16 vCPUs (Intel Xeon), summing to 7.8 min.", "BoltzTraP2, band interpolation and Boltzmann transport, 3 runs (16 atoms, 22 bands): from 3 s (144 irreducible k-points) to 7 s (70 irreducible k-points) on 4 vCPUs (AMD EPYC), summing to 15 s.", "Together these used 2.1 vCPU-hours."]}}